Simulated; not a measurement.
{"formula": "Na5AgP2", "space_group": "P6_3/mmc", "property": "relaxed structure and formation energy", "method": {"name": "r²SCAN", "program": "dft", "known_error": "On compounds other than oxides and halides in our tests, it missed measured formation enthalpies by 0.06 eV per atom and volumes by 1.6% on average. Its competing phases and elements may have used any of our builds. Put on one zero, their energies agreed within 0.13 meV per atom in nine of ten, but about one magnetic run in fifty ended in another state."}, "notes": ["A learned potential took the relaxation's first steps, and DFT finished it. No distortion of lower symmetry was looked for, except any that an order of spins or orbitals brings, so the crystal may be unstable against one.", "The hull is built from a list of measured and predicted phases of these elements, in the same method. Most of those were relaxed by a learned potential and then loosely by DFT, which in a few left the potential's cell as it was.", "In our tests the cohesive energies of 22 transition metals missed by 0.4 eV per atom on average, and a compound carries its elements' errors in proportion.", "A label such as Na1 counts that element's sites, in the structure's order.", "The formation energy is relative to bcc Na, fcc Ag and black P (measured enthalpies usually start from red P or else from white P, which lies higher).", "Our list of phases has no other structure of this formula, so none was compared."], "structure": {"cell": {"a": 4.991, "c": 17.42}, "sites": [["Na", "2c", "1/3", "2/3", 0.25], ["Na", "4e", 0, 0, 0.1337], ["Na", "4f", "1/3", "2/3", 0.0511], ["Ag", "2d", "1/3", "2/3", 0.75], ["P", "4f", "1/3", "2/3", 0.6136]], "relaxed_in": "r²SCAN", "before_relaxation": {"source": "a calculated one from the Alexandria database", "space_group": "P6_3/mmc", "cell": {"a": 5.034, "c": 17.515}, "sites": [["Na", "2c", "1/3", "2/3", 0.25], ["Na", "4e", 0, 0, 0.1331], ["Na", "4f", "1/3", "2/3", 0.0513], ["Ag", "2d", "1/3", "2/3", 0.75], ["P", "4f", "1/3", "2/3", 0.6131]]}}, "values": {"formation_energy_eV_per_atom": -0.432, "energy_above_hull_meV_per_atom": 19, "cohesive_energy_eV_per_atom": 2.31, "band_gap_eV": 0.96, "gap_is_direct": false, "least_direct_gap_eV": 1.05, "density_g_per_cm3": 2.52, "volume_Å3_per_atom": 23.48, "magnetic_order": "none", "dimensions_of_bonding": 3, "is_polar": false, "nearest_neighbours_Å": {"Ag–P": 2.38, "Na–P": 2.87, "Na–Ag": 2.88}, "neighbours": {"Na1": "3 Ag at 2.88 Å and 8 Na (2 at 3.46 and 6 at 3.52 Å)", "Na2": "3 P at 2.90 Å, 6 Na (3 at 3.22 and 3 at 3.52 Å) and 3 Ag at 3.52 Å", "Na3": "4 P (1 at 2.87 and 3 at 3.08 Å) and 7 Na (3 at 3.22, 3 at 3.39 and 1 at 3.46 Å) [NaP₄ tetrahedron]", "Ag": "2 P at 2.38 Å (180° apart) and 3 Na at 2.88 Å", "P": "1 Ag at 2.38 Å and 7 Na (1 at 2.87, 3 at 2.90 and 3 at 3.08 Å) [distorted PAgNa₇ cube]"}, "lowest_mixture_of_other_formulas": [{"formula": "Na3P", "space_group": "P6_3/mmc", "share_of_atoms": 0.5, "formation_energy_eV_per_atom": -0.469, "structure_is_from": "the Materials Project"}, {"formula": "Na2AgP", "space_group": "Cmcm", "share_of_atoms": 0.5, "formation_energy_eV_per_atom": -0.433, "structure_is_by_analogy": true}], "energy_above_that_mixture_meV_per_atom": 19}, "notes_on_the_results": {"notes": ["Through its 3 P, Na2 shares edges with 3 Na, and corners with 12 Na (Na–P–Na 97 to 166°). Through its 4 P, Na3 shares edges with 6 Na, and corners with 12 Na (Na–P–Na 97 to 166°). That count leaves out Ag.", "The relaxed crystal is itself among the listed phases, one from Alexandria.", "No moments survive from a start with parallel spins.", "The band gap is indirect, from Γ to M. The least direct gap lies at Γ.", "At its size, the gap in r²SCAN is typically 20 to 40% too narrow, by our tests, and can be under half the real one."]}, "run_times": {"relaxation_and_ground_state": ["The learned potential PET-MAD, first guess at the structure, which DFT may not use (16 atoms): 12 s on 4 vCPUs (AMD EPYC).", "r²SCAN single point, 2 runs (16 atoms): 14 s (50 k-points, spin-polarised) and 14 s (192 k-points) on 4 vCPUs.", "r²SCAN relaxation (16 atoms, 50 k-points, 5 steps): 15 s on 4 vCPUs (Intel Xeon).", "r²SCAN single point with band energies (16 atoms, 98 k-points, bands at 56 k-points): 11 s on 16 vCPUs (AMD EPYC).", "r²SCAN single point with band energies, 2 runs (16 atoms, 98 k-points): 15 s (bands at 18 k-points) and 15 s (bands at 10 k-points) on 4 vCPUs.", "Together these used 8.6 vCPU-minutes."]}}